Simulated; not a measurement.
{"formula": "Mg3RuRh2Sn3", "space_group": "P-62m", "property": "relaxed structure and formation energy", "method": {"name": "r²SCAN", "program": "dft", "known_error": "On alloys and other crystals with few anions or none in our tests, it missed measured formation enthalpies by 0.05 eV per atom and volumes by 1.5% on average. Its competing phases and elements may have used any of our builds. Put on one zero, their energies agreed within 0.13 meV per atom in nine of ten, but about one magnetic run in fifty ended in another state."}, "notes": ["A learned potential took the relaxation's first steps, and DFT finished it. No distortion of lower symmetry was looked for, except any that an order of spins or orbitals brings, so the crystal may be unstable against one.", "The values with spin–orbit coupling rest on a further run, with no atom moved. All the others leave it out.", "The hull is built from a list of measured and predicted phases of these elements, in the same method. Most of those were relaxed by a learned potential and then loosely by DFT, which in a few left the potential's cell as it was.", "In our tests the cohesive energies of 22 transition metals missed by 0.4 eV per atom on average, and a compound carries its elements' errors in proportion.", "The states at the Fermi level are averaged over about 0.1 eV.", "Our list of phases has no other structure of this formula, so none was compared.", "r²SCAN puts grey tin, the reference for Sn, about 0.1 eV per atom too far below white tin, the metal (against the real difference in Mehl et al., arXiv:2010.07168). So a metal's formation energy can be about 0.1 eV too high for each Sn atom, as our fit to measured intermetallics also finds, with a wide scatter. That changes its energy above the hull only where elemental Sn is a competing phase."], "values": {"formation_energy_eV_per_atom": -0.373, "energy_above_hull_meV_per_atom": 52, "cohesive_energy_eV_per_atom": 3.94, "band_gap_eV": 0.0, "states_at_fermi_level_per_eV_per_atom": 0.41, "unenhanced_sommerfeld_coefficient_mJ_per_K2_per_mol_of_atoms": 0.96, "density_g_per_cm3": 7.59, "volume_Å3_per_atom": 17.89, "magnetic_order": "none", "formation_energy_with_spin_orbit_eV_per_atom": -0.372, "band_gap_with_spin_orbit_eV": 0.0, "states_at_fermi_level_with_spin_orbit_per_eV_per_atom": 0.4, "dimensions_of_bonding": 3, "is_polar": false, "nearest_neighbours_Å": {"Ru–Sn": 2.7, "Rh–Sn": 2.71, "Mg–Rh": 2.86}, "neighbours": {"Mg": "4 Rh at 2.86 Å, 1 Ru at 2.90 Å, 6 Sn (2 at 2.98 and 4 at 3.08 Å) and 2 Mg at 3.27 Å", "Ru": "6 Sn at 2.70 Å and 3 Mg at 2.90 Å", "Rh": "3 Sn at 2.71 Å, 6 Mg at 2.86 Å and 2 Rh at 3.27 Å", "Sn": "2 Ru at 2.70 Å, 2 Rh at 2.71 Å, 6 Mg (2 at 2.98 and 4 at 3.08 Å) and 2 Sn at 3.27 Å"}, "shortest_distances_of_other_pairs_Å": {"Ru–Ru": 3.27}, "lowest_mixture_of_other_formulas": [{"formula": "Mg2RhSn", "space_group": "P6_3/mmc", "share_of_atoms": 0.518, "formation_energy_eV_per_atom": -0.479, "structure_is_from": "OQMD"}, {"formula": "MgRuRhSn", "space_group": "F-43m", "share_of_atoms": 0.222, "formation_energy_eV_per_atom": -0.438, "structure_is_from": "Alexandria"}, {"formula": "Ru3Sn7", "space_group": "Im-3m", "share_of_atoms": 0.185, "formation_energy_eV_per_atom": -0.166, "structure_is_from": "the Materials Project"}, {"formula": "MgRh2Sn", "space_group": "Fm-3m", "share_of_atoms": 0.074, "formation_energy_eV_per_atom": -0.668, "structure_is_from": "the Materials Project"}], "energy_above_that_mixture_meV_per_atom": 52}, "structure": {"cell": {"a": 7.539, "c": 3.271}, "sites": [["Mg", "3f", 0.3845, 0, 0], ["Ru", "1a", 0, 0, 0], ["Rh", "2d", "1/3", "2/3", 0.5], ["Sn", "3g", 0.7142, 0, 0.5]], "relaxed_in": "r²SCAN", "before_relaxation": {"source": "a calculated one from the Alexandria database", "space_group": "P-62m", "cell": {"a": 7.606, "c": 3.289}, "sites": [["Mg", "3f", 0.3846, 0, 0], ["Ru", "1a", 0, 0, 0], ["Rh", "2d", "1/3", "2/3", 0.5], ["Sn", "3g", 0.7145, 0, 0.5]]}}, "notes_on_the_results": {"notes": ["The formation energy is relative to hcp Mg, hcp Ru, fcc Rh and grey Sn.", "No lower state came from starting with parallel or opposed spins."]}, "run_times": {"relaxation_and_ground_state": ["The learned potential PET-MAD, first guess at the structure, which DFT may not use (9 atoms): 14 s on 4 vCPUs (AMD EPYC).", "r²SCAN single point, 10 runs: from 8 s (9 atoms, 275 k-points, light settings) to 39 s (18 atoms, 150 k-points, spin-polarised, light settings) on 4 vCPUs (AMD EPYC), summing to 2.7 min.", "r²SCAN single point, 2 runs (18 atoms, spin-polarised, light settings): 26 s (198 k-points) and 31 s (216 k-points) on 16 vCPUs (AMD EPYC).", "r²SCAN relaxation (9 atoms, 300 k-points, 5 steps): 21 s on 4 vCPUs (AMD EPYC).", "r²SCAN single point with band energies (9 atoms, 324 k-points, bands at 144 k-points): 14 s on 16 vCPUs (AMD EPYC).", "r²SCAN single point with density of states (9 atoms, 144 k-points, 1,152-point k-mesh for the density of states): 21 s on 4 vCPUs (AMD EPYC).", "r²SCAN+SOC single point with density of states (9 atoms, 144 k-points, 1,152-point k-mesh for the density of states): 20 s on 16 vCPUs (AMD EPYC).", "Together these used 39 vCPU-minutes."]}}